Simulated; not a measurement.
{"formula": "Ba6Au3In", "space_group": "P2_1/m", "property": "Bader charges", "method": {"name": "r²SCAN, with Bader's analysis of the density", "program": "our DFT code", "known_error": "In our tests on over 100 crystals, our DFT code's and VASP's mean charges of an element differed by 0.01 e in the median, and by about 0.3 e at most, in perchlorates, where our DFT code's match a calculation with all the electrons."}, "notes": ["Sites are numbered by element in the order of the structure's list, and are given only where an element's atoms differ by 0.05 e or more.", "A Bader charge is not an oxidation state: in a salt it's usually smaller, and in an alloy it also counts how the atoms share the space.", "Our own script averages the atoms' charges, and gives any maximum of the density on a bond between two like atoms of a non-metal or metalloid to those atoms.", "Electrons between the atoms, as in an electride, count as an atom's unless the density has a maximum there.", "The values leave out spin–orbit coupling."], "values": {"mean_charges_e": {"Ba": 1.09, "Au": -1.59, "In": -1.76}, "charges_of_unlike_sites_e": {"Ba1": 1.03, "Ba2": 1.1, "Ba3": 1.1, "Ba4": 1.12, "Ba5": 1.06, "Ba6": 1.12, "Au1": -1.57, "Au2": -1.52, "Au3": -1.67}, "mean_basin_volumes_Å3": {"Ba": 36.7, "Au": 50.1, "In": 62.4}}, "structure": {"cell": {"a": 13.648, "b": 4.753, "c": 14.086, "beta": 108.67}, "sites": [["Ba", "2e", 0.0254, 0.25, 0.3881], ["Ba", "2e", 0.1079, 0.25, 0.9453], ["Ba", "2e", 0.3746, 0.25, 0.5338], ["Ba", "2e", 0.5758, 0.25, 0.9075], ["Ba", "2e", 0.7043, 0.25, 0.2452], ["Ba", "2e", 0.7741, 0.25, 0.7342], ["Au", "2e", 0.0554, 0.25, 0.1637], ["Au", "2e", 0.3401, 0.25, 0.9209], ["Au", "2e", 0.8163, 0.25, 0.4991], ["In", "2e", 0.4479, 0.25, 0.2961]], "relaxed_in": "r²SCAN", "starting_structure": "a calculated one from the Alexandria database"}, "ground_state": {"method": "r²SCAN", "program": "our DFT code", "energy_above_hull_meV_per_atom": 39, "magnetic_order": "none"}, "run_times": {"this_property": ["Our DFT code, r²SCAN single point with Bader charges (20 atoms, 108 k-points): 71 s on 16 vCPUs (Intel Xeon)."]}}